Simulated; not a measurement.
{"formula": "Pd4SnSb3", "space_group": "Imm2", "property": "plasma frequency and Fermi velocity", "method": {"name": "r²SCAN", "program": "The DFT code and BoltzTraP2 26.3.1", "known_error": "In our tests on 28 metals, its plasma frequencies missed the measured ones by 13% in the median and were mostly too high, most of all in the magnets Fe and FeSn, at 1.7 and 2.6 times the measured."}, "notes": ["BoltzTraP2 interpolated the bands from 1513 irreducible k-points. The sums over the Fermi surface are at 300 K, without spin–orbit coupling. The plasma frequency is Drude's, unscreened. All electrons are taken to have one mean free path λ, which isn't calculated. Correlations that make electrons heavier are left out."], "structure": {"cell": {"a": 4.094, "b": 11.307, "c": 7.063}, "sites": [["Pd", "4d", 0, 0.1246, 0], ["Pd", "4d", 0, 0.375, 0.0054], ["Sn", "2a", 0, 0, 0.3372], ["Sb", "2b", 0, 0.5, 0.3359], ["Sb", "4d", 0, 0.2548, 0.669]], "relaxed_in": "r²SCAN", "starting_structure": "a calculated one, made by putting other elements into a structure from the Materials Project or the Crystallography Open Database and relaxing it with the learned potential PET-OMat"}, "values": {"plasma_frequency_eV": 5.78, "rms_fermi_velocity_1e5_m_per_s": 8.51, "resistivity_times_mean_free_path_1e-16_ohm_m2": 13.2, "lowest_plasma_frequency_eV": 5.31, "highest_plasma_frequency_eV": 6.14, "resistivity_times_mean_free_path_along_best_axis_1e-16_ohm_m2": 11.8, "resistivity_times_mean_free_path_along_worst_axis_1e-16_ohm_m2": 15.0}, "ground_state": {"method": "r²SCAN", "program": "dft", "energy_above_hull_meV_per_atom": 0, "magnetic_order": "none"}, "notes_on_the_results": {"notes": ["The plasma frequency is 6.14 eV along a, 5.86 along c and 5.31 along b, with a root mean square of 5.78. On their own k-mesh, these sums have 0.36 states per eV and atom at the Fermi level.", "The resistivity times λ is 11.8 × 10⁻¹⁶ Ω m² along a, 13.3 along c and 15.0 along b, with a harmonic mean of 13.2."]}, "run_times": {"this_property": ["r²SCAN single point with band energies (8 atoms, 300 k-points, bands at 93 k-points): 32 s on 4 vCPUs (AMD EPYC).", "r²SCAN single point with band energies, 7 runs (8 atoms, 300 k-points): from 16 s (bands at 221 k-points) to 33 s (bands at 756 k-points) on 16 vCPUs (AMD EPYC), summing to 2.8 min.", "BoltzTraP2, band interpolation and Boltzmann transport, 4 runs (8 atoms, 6 bands): from 8 s (537 irreducible k-points) to 16 s (1,513 irreducible k-points) on 4 vCPUs (AMD EPYC), summing to 50 s.", "Together these used 51 vCPU-minutes."]}}